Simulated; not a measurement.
{"formula": "Ge5SbTe4", "space_group": "I4/mmm", "property": "electric field gradients and quadrupole couplings", "method": {"name": "r²SCAN+rVV10", "program": "dft", "known_error": "In our tests on 74 crystals, 83 quadrupole couplings of various elements lay typically 10% from the measured ones, and within 25% four times in five, though small ones can be far off."}, "notes": ["The gradients are for atoms at rest. Vzz is the tensor's principal value of largest size. A coupling is the size of eQVzz/h, for the isotope's tabulated quadrupole moment Q (Stone, IAEA, INDC(NDS)-0833, 2021). A site's number counts its element's sites in the structure's order.", "Spin–orbit coupling is left out, which can move the gradients at and beside Sb and Te. In our tests it moved some heavy elements' by next to nothing, and Bi's in Bi₂Se₃ by over half."], "caution": "Some of these results are doubtful; see the notes after them.", "values": {"sites": {"Ge1": {"Vzz_1e21_V_per_m2": 9.05, "asymmetry": 0.0, "isotope": "73Ge", "quadrupole_coupling_size_MHz": 42.9, "highest_NQR_line_MHz": 7.14}, "Ge2": {"Vzz_1e21_V_per_m2": 0.23, "asymmetry": 0.0, "isotope": "73Ge", "quadrupole_coupling_size_MHz": 1.09, "highest_NQR_line_MHz": 0.181}, "Ge3": {"Vzz_1e21_V_per_m2": -3.04, "asymmetry": 0.0, "isotope": "73Ge", "quadrupole_coupling_size_MHz": 14.4, "highest_NQR_line_MHz": 2.4}, "Sb": {"Vzz_1e21_V_per_m2": -11.6, "asymmetry": 0.0, "Vzz_axis": "along c (towards a neighbouring Ge)", "isotope": "121Sb", "quadrupole_coupling_size_MHz": 153, "highest_NQR_line_MHz": 45.9}, "Te1": {"Vzz_1e21_V_per_m2": -5.57, "asymmetry": 0.0}, "Te2": {"Vzz_1e21_V_per_m2": null}}}, "structure": {"cell": {"a": 4.144, "c": 29.729}, "sites": [["Ge", "2a", 0, 0, 0], ["Ge", "4e", 0, 0, 0.2014], ["Ge", "4e", 0, 0, 0.4028], ["Sb", "2b", 0, 0, 0.5], ["Te", "4e", 0, 0, 0.1002], ["Te", "4e", 0, 0, 0.2998]], "relaxed_in": "r²SCAN+rVV10", "starting_structure": "a guess, made by putting other elements into a known structure and scaling its cell"}, "ground_state": {"method": "r²SCAN+rVV10", "program": "dft", "energy_above_hull_meV_per_atom": 100, "magnetic_order": "none"}, "notes_on_the_results": {"notes": ["In 10²¹ V/m², Vzz comes out as −1.44 (asymmetry 0.00) at Te2. That isn't given as a value, since it changes much with the k-points.", "By Löwdin's projections, Sb's p orbital along the axis of Vzz holds 1.12 electrons, and the two across it 1.02 each on average. These counts move charge from anions to cations, so they compare only between sites with like neighbours, and to about 0.03 electron. In our tests an imbalance of under 0.2 electron followed the gradient poorly.", "At Ge1, Ge2, Ge3 and Te1, a coarser mesh of k-points may change the gradient by up to a quarter, or by 0.04 × 10²¹ V/m² where it is small."]}, "run_times": {"this_property": ["r²SCAN+rVV10 single point with electric field gradients, 2 runs (10 atoms): 13 s (675 k-points) and 20 s (1,600 k-points) on 16 vCPUs (AMD EPYC).", "r²SCAN+rVV10 single point (10 atoms, 400 k-points): 34 s on 4 vCPUs (AMD EPYC).", "Together these used 11 vCPU-minutes."]}}